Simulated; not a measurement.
{"formula": "CuGa2Se3Br", "space_group": "Cm", "property": "refractive index and optical absorption", "method": {"name": "r²SCAN+rVV10 by independent particles, moved to HSE06's gap, without excitons, local fields, phonons or spin–orbit coupling", "program": "dft", "known_error": "In our tests on 54 crystals with direct gaps over 1.2 eV, it missed the refractive index measured below the gap by 3% on average, while Abbe numbers were about a quarter too high, and absorption near the edge was often only half the measured."}, "notes": ["The onsets share the error of HSE06's gap. In our tests on 80 compounds of Cu or Ag, HSE06 missed the measured gap by 0.35 eV on average, and was usually too narrow.", "The remaining notes are on the crystal's structure and ground state.", "r²SCAN binds monovalent Cu in halides too weakly against divalent Cu and the metal, by 0.3 to 0.5 eV for each Cu atom in our tests against measurement. So it makes the real CuCl, CuBr and CuI unstable, and halides with less Cu too stable.", "r²SCAN+rVV10 puts Cu's and Ag's filled d levels too high, so such a compound's gap is typically 0.6 to 1.1 eV too narrow, and can close."], "caution": "Some of these results are doubtful; see the notes after them.", "structure": {"cell": {"a": 12.858, "b": 3.858, "c": 6.876, "beta": 99.02}, "sites": [["Cu", "2a", 0, 0, 0], ["Ga", "2a", 0.2553, 0, 0.7363], ["Ga", "2a", 0.5007, 0, 0.4901], ["Se", "2a", 0.4439, 0, 0.8102], ["Se", "2a", 0.6943, 0, 0.5326], ["Se", "2a", 0.9355, 0, 0.3022], ["Br", "2a", 0.196, 0, 0.0443]], "relaxed_in": "r²SCAN+rVV10", "starting_structure": "a calculated one, made by putting other elements into a structure from the Materials Project or the Crystallography Open Database and relaxing it with the learned potential PET-OMat"}, "values": {"refractive_index_at_long_wavelengths": 2.52, "electronic_permittivity": 6.37, "refractive_index_at_589_nm": 2.79, "refractive_index_at_589_nm_by_polarisation": {"along b": 2.74, "at 4° from a": 2.75, "nearly perpendicular to the ab plane": 2.87}, "birefringence_at_long_wavelengths": 0.064, "birefringence_at_589_nm": 0.132, "abbe_number": null, "onset_of_direct_absorption_at_1_per_μm_eV": 1.97, "onset_above_band_gap_eV": 0.3, "onset_of_direct_absorption_at_10_per_μm_eV": 3.2, "direct_absorption_at_589_nm_per_μm": 1.6, "efficiency_of_an_ideal_solar_cell_0.5_μm_thick_by_direct_absorption_percent": 22.8}, "ground_state": {"method": "r²SCAN+rVV10", "program": "dft", "energy_above_hull_meV_per_atom": 25, "magnetic_order": "none"}, "notes_on_the_results": {"notes": ["Every transition is moved up by 0.82 eV, which makes the least direct gap 1.67 eV, as in HSE06. That is also its band gap.", "The transition across r²SCAN+rVV10's least direct gap, at Γ, is weak: its Kane energy 2|p|²/m is 0.78 eV, as a mean over polarisations. The first transition at that point whose mean Kane energy is 1 eV or more lies 0.32 eV higher.", "Direct absorption that is under 1 per μm, but can still matter in a thick piece, begins at the least direct gap of 1.67 eV.", "Some polarisation reaches 1 per μm at 1.70 eV, and at 2.28 eV all of them do, a spread of 0.58 eV. The first polarisation lies along b and the last along a, 90° apart.", "Up to 9 eV, the mean ε₂, smoothed by 0.1 eV, has a peak of 8.3 at 6.9 eV.", "Light of 589 nm lies above the direct gap, so the index there is the real part of a complex one, which we haven't tested and which can change fast with the wavelength. The mean index rises by 0.1674 from 656 to 486 nm, for an Abbe number of 10.7, which doesn't count, since the crystal absorbs at or near those wavelengths.", "Sunlight (AM1.5G) offers 23.3 mA/cm² above the band gap of 1.67 eV, of which a film 500 nm thick on a mirror, with no reflection at its front, absorbs 18.1. With only the radiative loss of a perfect absorber with that gap, a film's efficiency would be 22.8%."]}, "run_times": {"this_property": ["HSE06 single point with band energies (7 atoms, 96 k-points, bands at 3 k-points): 38 s on 16 vCPUs (Intel Xeon).", "r²SCAN+rVV10 single point with independent-particle optics (7 atoms, 200 k-points, 100-point k-mesh for the optics, 82 bands, k·p interpolation between the k-points): 46 s on 4 vCPUs (Intel Xeon).", "r²SCAN+rVV10 single point with independent-particle optics (7 atoms, 200 k-points, 1 k-point for the optics, 11 empty bands): 43 s on 4 vCPUs (Intel Xeon).", "Together these used 16 vCPU-minutes."]}}